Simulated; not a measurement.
{"formula": "MgCrF6", "space_group": "R-3", "property": "magnetic ground state among collinear orders", "method": {"name": "r²SCAN+U (U = 1 eV on Cr)", "program": "dft", "known_error": "On oxides and halides with a U in our tests, it told rightly whether a magnet has a net moment or is an antiferromagnet in 158 of 184, missed measured ordered moments by 0.3 μB on average, and gave an order to 10 of 11 that really have none."}, "notes": ["The moments are spins alone, and a site's is that within a sphere whose radius is about 0.4 of its atom's shortest bond.", "In our tests on five chlorides and bromides, the gap in r²SCAN with a U was up to 1.5 eV too narrow. We have tested no fluoride, whose gap may be several eV too narrow."], "caution": "Some of these results are doubtful; see the notes after them.", "values": {"magnetic_order": "ferromagnetic", "kind_of_order_is_decided_in_this_method": true, "net_moment_μB_per_formula_unit": 2.0, "magnetisation_T": 0.24, "site_moments_μB": {"Cr": 1.64}, "list_of_orders": [{"order": "parallel spins", "energy_meV_per_magnetic_atom": 0}, {"order": "spins opposed in 2/3 of the Cr–Cr pairs at 5.02 Å, 1/3 at 5.27 Å and all at 7.28 Å", "energy_meV_per_magnetic_atom": 1.0}, {"order": "spins opposed in 2/3 of the Cr–Cr pairs at 5.02 Å, 1/3 at 5.27 Å and 2/3 at 7.28 Å", "energy_meV_per_magnetic_atom": 1.1}, {"order": "spins opposed in none of the Cr–Cr pairs at 5.02 Å, all at 5.27 Å and all at 7.28 Å", "energy_meV_per_magnetic_atom": 1.5}]}, "structure": {"cell": {"a": 5.018, "c": 13.209}, "sites": [["Mg", "3a", 0, 0, 0], ["Cr", "3b", 0, 0, 0.5], ["F", "18f", 0.0164, 0.3966, 0.2468]], "relaxed_in": "r²SCAN+U (U = 1 eV on Cr)", "starting_structure": "a measured one from the Crystallography Open Database"}, "ground_state": {"method": "r²SCAN+U", "program": "dft", "energy_above_hull_meV_per_atom": 0}, "notes_on_the_results": {"notes": ["By their coarse meshes of k-points, the list's energies can be several meV off.", "This is the lowest state found from six collinear starts. The list's distances and energies, per Cr, are from rougher runs with fewer k-points, on the structure relaxed from parallel spins. With the full k-points, and relaxed only where that promised a gain, the best other state lies 1.1 meV per Cr higher. The list leaves out further states, from +1.5 up.", "The electrons with a U may settle in several states, and this is the lowest that a search found in this cell."]}}